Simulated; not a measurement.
{"formula": "SrNiF5", "space_group": "P2_1/c", "property": "relaxed structure and formation energy", "method": {"name": "r²SCAN+U (U = 2.4 eV on Ni)", "program": "dft", "known_error": "On oxides and halides with a U in our tests, it missed measured formation enthalpies by 0.03 eV per atom and volumes by 1% on average. Its competing phases and elements may have used any of our builds. Put on one zero, their energies agreed within 0.13 meV per atom in nine of ten, but about one magnetic run in fifty ended in another state."}, "notes": ["The hull is built from a list of measured and predicted phases of these elements, in the same method. Most of those were relaxed by a learned potential and then loosely by DFT, which in a few left the potential's cell as it was.", "The energies of the metals with a U, and of O₂, F₂ and Cl₂, each have a shift that is fitted to measured formation enthalpies.", "In our tests on fluorides of Cr and Co, the method favoured the metal's higher valence by about 0.2 eV per metal atom, which bears on the energy above the hull.", "A label such as F1 counts that element's sites, in the structure's order.", "The formation energy is relative to fcc Sr (ferromagnetic in r²SCAN, unlike the real metal; the moments lower that metal by about 8 meV per Sr atom), Ni's fitted energy and F₂'s fitted energy.", "In our tests on five chlorides and bromides, the gap in r²SCAN with a U was up to 1.5 eV too narrow. We have tested no fluoride, whose gap may be several eV too narrow.", "r²SCAN+U can choose the wrong magnetic order, or give one to a crystal that really has none."], "caution": "Some of these results are doubtful; see the notes after them.", "structure": {"cell": {"a": 5.343, "b": 8.658, "c": 8.306, "beta": 111.93}, "sites": [["Sr", "4e", 0.0428, -0.0196, 0.2671], ["Ni", "4e", 0.3536, 0.2461, 0.5855], ["F", "4e", 0.007, 0.1816, 0.4965], ["F", "4e", 0.2488, 0.0552, 0.0457], ["F", "4e", 0.2944, 0.7071, 0.3326], ["F", "4e", 0.3034, 0.2397, 0.321], ["F", "4e", 0.5643, 0.5467, 0.873]], "relaxed_in": "r²SCAN+U (U = 2.4 eV on Ni)", "before_relaxation": {"source": "a guess, made by putting other elements into a known structure and scaling its cell", "space_group": "P2_1/c", "cell": {"a": 5.597, "b": 10.268, "c": 7.744, "beta": 110.02}, "sites": [["Sr", "4e", 0.0269, 0.0178, 0.254], ["Ni", "4e", 0.3969, 0.2464, 0.6004], ["F", "4e", 0.1136, 0.1184, 0.5552], ["F", "4e", 0.1452, 0.1126, 0.0076], ["F", "4e", 0.3278, 0.6368, 0.3587], ["F", "4e", 0.3501, 0.2065, 0.3379], ["F", "4e", 0.3786, 0.6036, 0.8122]]}}, "values": {"formation_energy_eV_per_atom": -2.911, "energy_above_hull_meV_per_atom": 15, "band_gap_eV": 2.14, "gap_is_direct": false, "least_direct_gap_eV": 2.16, "density_g_per_cm3": 4.5, "volume_Å3_per_atom": 12.73, "magnetic_order": "antiferromagnetic", "kind_of_order_is_decided_in_this_method": true, "net_moment_μB_per_formula_unit": 0.0, "dimensions_of_bonding": 3, "is_polar": false, "nearest_neighbours_Å": {"Ni–F": 1.78, "Sr–F": 2.5}, "neighbours": {"Sr": "11 F at 2.50 to 3.01 Å [1 more F at 3.33 Å]", "Ni": "6 F (4 at 1.78 to 1.81 and 2 at 2.07 to 2.11 Å) [NiF₆ octahedron, uneven bonds, angles 82 to 97°]", "F1, F2 and F3": "1 Ni at 1.79 to 1.81 Å and 2 Sr at 2.50 to 2.67 Å", "F4": "2 Ni at 2.07 and 2.11 Å (165° apart) and 2 Sr at 2.59 and 2.70 Å", "F5": "1 Ni at 1.78 Å and 3 Sr (1 at 2.60, 1 at 3.00 and 1 at 3.01 Å)"}, "shortest_distances_of_other_pairs_Å": {"Sr–Ni": 3.43}, "lowest_mixture_of_other_formulas": [{"formula": "SrNiF6", "space_group": "R-3m", "share_of_atoms": 0.571, "formation_energy_eV_per_atom": -2.655, "structure_is_from": "the Materials Project"}, {"formula": "NiF2", "space_group": "P4_2/mnm", "share_of_atoms": 0.214, "formation_energy_eV_per_atom": -2.309, "structure_is_from": "the Materials Project"}, {"formula": "SrF2", "space_group": "Fm-3m", "share_of_atoms": 0.214, "formation_energy_eV_per_atom": -4.254, "structure_is_from": "the Materials Project"}], "energy_above_that_mixture_meV_per_atom": 12}, "notes_on_the_results": {"notes": ["DFT reaches this structure both by itself and after a learned potential has taken the relaxation's first steps. No distortion of lower symmetry was looked for, except any that an order of spins or orbitals brings, so the crystal may be unstable against one.", "The crystal's relaxation moved far from the starting structure.", "Through its 11 F, Sr shares faces with 1 Sr and 2 Ni, edges with 4 Sr and 3 Ni, and corners with 2 Sr and 1 Ni. Through its 6 F, Ni shares faces with 2 Sr, edges with 3 Sr, and corners with 1 Sr and 2 Ni (Ni–F–Ni 165°).", "The crystal lies 15 meV per atom above another structure of this formula, one built by analogy with a form of BaMnF₅, in space group P2_12_12_1. That structure has a formation energy of −2.927 eV per atom and 12.9 Å³ per atom, and is listed with 28 atoms in its primitive cell. On its own mesh of k-points, that structure's gap is 1.3 eV in r²SCAN+U (a full calculation may find another magnetic order, and a gap that differs by about 1 eV).", "Occupations of the d shells' natural orbitals, out of 1 for each spin, with U = 2.4 eV on Ni: Ni, majority 1.00 × 3, 0.99, 0.48 and minority 1.00 × 3, 0.32, 0.18.", "The electrons with a U may settle in several states, and this is the lowest that a search found in this cell.", "The band gap is indirect, from the zone-boundary point k = (0.5, 0, −0.5) to the zone-boundary point k = (0, 0.5, 0). The least direct gap lies at a point near k = (0.29, 0, −0.47). Here k is in the reciprocal axes of the conventional cell."]}, "run_times": {"relaxation_and_ground_state": ["The learned potential PET-OMat, first guess at the structure, which DFT may not use (28 atoms): 14 s on 4 vCPUs (Intel Xeon).", "r²SCAN+U single point, 46 runs (spin-polarised): from 8 s (28 atoms, 36 k-points, light settings) to 65 s (56 atoms, 16 k-points, light settings) on 16 vCPUs, summing to 16 min.", "r²SCAN+U single point, 6 runs (28 atoms, light settings): from 10 s (36 k-points) to 27 s (20 k-points, spin-polarised) on 4 vCPUs (AMD EPYC), summing to 1.8 min.", "r²SCAN+U search for the lowest filling of the orbitals, 7 runs (28 atoms, spin-polarised, light settings): from 42 s (12 k-points) to 7.5 min (6 k-points) on 4 vCPUs, summing to 29 min.", "r²SCAN+U relaxation, 10 runs (28 atoms, spin-polarised): from 11 s (36 k-points, 2 steps) to 91 s (48 k-points, 12 steps) on 16 vCPUs, summing to 6.8 min.", "r²SCAN+U single point with band energies, 2 runs (28 atoms, 120 k-points, spin-polarised): 59 s (bands at 78 k-points) and 2.5 min (bands at 73 k-points) on 16 vCPUs.", "Together these used 9.1 vCPU-hours."]}}